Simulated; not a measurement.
{"formula": "Sr2YAsO6", "space_group": "Fm-3m", "property": "refractive index and optical absorption", "method": {"name": "r²SCAN by independent particles, moved to HSE06's gap, without excitons, local fields, phonons or spin–orbit coupling", "program": "dft", "known_error": "In our tests on 54 crystals with direct gaps over 1.2 eV, it missed the refractive index measured below the gap by 3% on average, while Abbe numbers were about a quarter too high, and absorption near the edge was often only half the measured."}, "notes": ["The remaining notes are on the crystal's structure and ground state.", "The gap in r²SCAN is typically 20 to 30% too narrow, by our tests."], "structure": {"cell": {"a": 8.038}, "sites": [["Sr", "8c", 0.25, 0.25, 0.25], ["Y", "4a", 0, 0, 0], ["As", "4b", 0.5, 0.5, 0.5], ["O", "24e", 0.2719, 0, 0]], "relaxed_in": "r²SCAN", "starting_structure": "a guess, made by putting other elements into a known structure and scaling its cell"}, "values": {"refractive_index_at_long_wavelengths": 1.89, "electronic_permittivity": 3.57, "refractive_index_at_589_nm": 1.91, "abbe_number": 51, "onset_of_direct_absorption_at_1_per_μm_eV": 6.74, "onset_above_band_gap_eV": 0.91, "onset_of_direct_absorption_at_10_per_μm_eV": 7.0, "direct_absorption_at_589_nm_per_μm": 0, "efficiency_of_an_ideal_solar_cell_0.5_μm_thick_by_direct_absorption_percent": 0.0}, "ground_state": {"method": "r²SCAN", "program": "dft", "energy_above_hull_meV_per_atom": 67, "magnetic_order": "none"}, "notes_on_the_results": {"notes": ["Every transition is moved up by 1.05 eV, which makes the least direct gap 5.83 eV, as in HSE06. That is also its band gap.", "The transition across r²SCAN's least direct gap, at X, is forbidden or nearly so: its Kane energy 2|p|²/m is under 0.01 eV. The first transition at that point whose mean Kane energy is 1 eV or more lies 1.13 eV higher.", "Direct absorption that is under 1 per μm, but can still matter in a thick piece, begins at the least direct gap of 5.83 eV.", "Up to 13 eV, the mean ε₂, smoothed by 0.1 eV, has peaks of 6.0 at 8.2 eV, 5.8 at 9.2 eV and 4.4 at 12.2 eV.", "The onsets share the error of HSE06's gap. In our tests on crystals other than halides to which it gave 4 to 6 eV, HSE06 missed 14 measured band gaps by 0.4 eV on average, nearly always too narrow, and 28 edges of absorption by as much, either way."]}, "run_times": {"this_property": ["HSE06 single point (10 atoms, 4×4×4 k-mesh): 7 s on 16 vCPUs (AMD EPYC).", "r²SCAN single point with independent-particle optics (10 atoms, 5×5×5 k-mesh, 86 bands, k·p interpolation between the k-points): 31 s on 4 vCPUs (AMD EPYC).", "r²SCAN single point with independent-particle optics (10 atoms, 5×5×5 k-mesh, 1 k-point for the optics, 34 empty bands): 5 s on 4 vCPUs (AMD EPYC).", "Together these used 4.3 vCPU-minutes."]}}